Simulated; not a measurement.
{"formula": "BaMg2Sb2", "space_group": "P-3m1", "property": "self-trapping of a carrier as a small polaron", "of": {"carrier": "electron"}, "method": {"name": "r²SCAN+rVV10 supercell at one k-point, searched from several distortions in PBEsol, with the carrier's self-interaction avoided by taking its energy from an orbital of the distorted, neutral cell and its forces from a run with a twentieth of it", "program": "VASP 6.6.1, with our DFT code for the permittivities", "known_error": "In 34 cases in oxides and halides, of which only three were free holes, it agreed with measurement on whether a carrier traps itself."}, "notes": ["A starting distortion around a single atom was calculated for Ba and Mg, and for no other element.", "The values leave out spin–orbit coupling.", "The remaining notes are on the crystal's structure and ground state.", "Without spin–orbit coupling, a narrow gap in r²SCAN+rVV10 of a compound of Sb, Te, Hg or Tl can be too wide as well as too narrow.", "With spin–orbit coupling a gap in r²SCAN+rVV10 is usually too narrow, so it needn't be nearer the real one than the gap without."], "caution": "The crystal's structure or ground state is in some doubt; see the notes after the results.", "structure": {"cell": {"a": 4.773, "c": 8.145}, "sites": [["Ba", "1a", 0, 0, 0], ["Mg", "2d", "1/3", "2/3", 0.3764], ["Sb", "2d", "1/3", "2/3", 0.7316]], "relaxed_in": "r²SCAN+rVV10", "starting_structure": "a measured one from the Crystallography Open Database"}, "values": {"trapping_energy_eV": 0.0}, "ground_state": {"method": "r²SCAN+rVV10", "program": "our DFT code", "energy_above_hull_meV_per_atom": 0, "magnetic_order": "none"}, "notes_on_the_results": {"notes": ["The supercell has 50 atoms, and its images lie 11.6 Å apart. In that cell, at one mean-value k-point, away from Γ, VASP relaxed two starting distortions with PBEsol, in which none bound the electron, and then the likeliest of them with r²SCAN+rVV10. In r²SCAN+rVV10, at that k-point, the undistorted cell's lowest empty orbital is 61% on Ba, 24% on Sb and 16% on Mg, counting only what lies within spheres about the atoms, which would miss much of it if it is s-like.", "No self-trapped electron was found. From the likeliest starting structure it spread too far to count as localised in both functionals, even when the forces that it exerts on the atoms were artificially increased. So the trapping energy is given as 0. A large polaron, wider than the cell, isn't ruled out.", "The remaining notes are on the crystal's structure and ground state.", "Learned potentials relaxed some other structures of this formula and put them higher, and DFT didn't calculate them, so one may still be lower."]}, "run_times": {"this_property": ["Our DFT code, r²SCAN single point, 2 runs (5 atoms): 6 s (75 k-points) and 9 s (288 k-points) on 4 vCPUs.", "Our DFT code, r²SCAN single point with band energies, 3 runs (5 atoms, 75 k-points): from 7 s (bands at 18 k-points) to 12 s (bands at 68 k-points) on 4 vCPUs (AMD EPYC), summing to 30 s.", "Our DFT code, r²SCAN DFPT Γ-point phonons, permittivity and Born charges with their ground state (5 atoms, 144 k-points, 405-point k-mesh for the density and further k-points of its own for the field's response): 33 s on 16 vCPUs (AMD EPYC)."]}}